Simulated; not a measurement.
{"formula": "Hf4GaC2Bi", "space_group": "P-6m2", "property": "electric field gradients and quadrupole couplings", "method": {"name": "r²SCAN", "program": "dft", "known_error": "In our tests on 74 crystals, 83 quadrupole couplings of various elements lay typically 10% from the measured ones, and within 25% four times in five, though small ones can be far off."}, "notes": ["The gradients are for atoms at rest. Vzz is the tensor's principal value of largest size. A coupling is the size of eQVzz/h, for the isotope's tabulated quadrupole moment Q (Stone, IAEA, INDC(NDS)-0833, 2021, and for Bi arXiv:2503.19488). A site's number counts its element's sites in the structure's order. The gradients are calculated with harder PAW data than usual, which can change the gradients at elements other than Bi by about a tenth.", "Spin–orbit coupling is left out, which can move the gradients at and beside Hf and Bi. In our tests it moved some heavy elements' by next to nothing, and Bi's in Bi₂Se₃ by over half."], "caution": "Some of these results are doubtful; see the notes after them.", "structure": {"cell": {"a": 3.348, "c": 14.12}, "sites": [["Hf", "2g", 0, 0, 0.3284], ["Hf", "2h", "1/3", "2/3", 0.1565], ["Ga", "1a", 0, 0, 0], ["C", "2i", "2/3", "1/3", 0.2436], ["Bi", "1d", "1/3", "2/3", 0.5]], "relaxed_in": "r²SCAN", "starting_structure": "a calculated one from the Open Quantum Materials Database"}, "values": {"sites": {"Hf1": {"Vzz_1e21_V_per_m2": 10.9, "asymmetry": 0.0, "isotope": "177Hf", "quadrupole_coupling_size_MHz": 886, "highest_NQR_line_MHz": 190}, "Hf2": {"Vzz_1e21_V_per_m2": 5.81, "asymmetry": 0.0, "isotope": "177Hf", "quadrupole_coupling_size_MHz": 473, "highest_NQR_line_MHz": 101}, "Ga": {"Vzz_1e21_V_per_m2": -17.7, "asymmetry": 0.0, "isotope": "69Ga", "quadrupole_coupling_size_MHz": 73.2, "highest_NQR_line_MHz": 36.6}, "C": {"Vzz_1e21_V_per_m2": 0.18, "asymmetry": 0.0}, "Bi": {"Vzz_1e21_V_per_m2": -44.6, "asymmetry": 0.0, "Vzz_axis": "along c", "isotope": "209Bi", "quadrupole_coupling_size_MHz": 455, "highest_NQR_line_MHz": 75.8}}}, "ground_state": {"method": "r²SCAN", "program": "dft", "energy_above_hull_meV_per_atom": 55, "magnetic_order": "none"}, "notes_on_the_results": {"notes": ["By Löwdin's projections, Bi's p orbital along the axis of Vzz holds 1.31 electrons, and the two across it 1.08 each on average. These counts move charge from anions to cations, so they compare only between sites with like neighbours, and to about 0.03 electron. In our tests such counts followed large changes of a gradient, but not always those of about 10%.", "At Hf1, Hf2, Ga and C, a coarser mesh of k-points may change the gradient by up to a quarter, or by 0.04 × 10²¹ V/m² where it is small."]}, "run_times": {"this_property": ["r²SCAN single point with electric field gradients (8 atoms, 3,456 k-points, 800 eV cutoff): 72 s on 16 vCPUs (AMD EPYC).", "r²SCAN single point with electric field gradients (8 atoms, 1,805 k-points, 800 eV cutoff): 98 s on 4 vCPUs (AMD EPYC).", "r²SCAN single point (8 atoms, 900 k-points): 41 s on 4 vCPUs (AMD EPYC).", "Together these used 28 vCPU-minutes."]}}